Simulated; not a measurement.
{"formula": "Cu2InF8", "space_group": "I422", "property": "orbital make-up of the electronic states", "method": {"name": "r²SCAN, with Löwdin's projections of the states", "program": "our DFT code", "known_error": "In our tests on 61 crystals, our DFT code and VASP agreed within 0.05 eV on a centre and 1 point on a share nine times in ten, but another choice of orbitals often changes a share by 10 to 60% of itself, and typically moves a centre by 0.1 eV, or by 0.3 for an early metal's d and 0.7 for a metal's p."}, "notes": ["Our DFT code projects the states on free atoms' orbitals, made orthogonal by Löwdin's method, and our own script averages over energy, so counts and shares are approximate.", "A shell's centre is the mean energy of the middle 80% of its filled states, over all its element's atoms, and its marks are the means around their 10% and 90% points. Its count includes its share of the bonds, so a formally empty shell has one too.", "What a shell has below the lowest energy that is counted, as in the 2s bands of N, O and F, is left out, so its count can be short.", "Energies are from the Fermi level, and states are counted down to −12 eV, or −17 for In 5s. A shell may have gaps between its marks, so its centre is a mean and needn't be a level. Weight in a distant band can pull a mark far out, and the centre too.", "Densities of states are of both spins, and are converged to about 5%, except beside narrow peaks and in dips. Those at the Fermi level are averaged over about 0.1 eV, so beside a steep edge they take in its tail.", "The rest of the states lies in shells that aren't named, such as most elements' outer s, or in no orbital, as between the atoms. Most metals' empty p shells aren't projected on, so their neighbours' counts and shares take in part of that weight.", "These states are calculated without spin–orbit coupling, which would split In 5p.", "The remaining notes are on the crystal's structure and ground state.", "Without a U, r²SCAN can turn an insulating oxide or halide with moments into a metal.", "r²SCAN can give a metal moments that are too large, or that the real one lacks, and can choose the wrong order."], "values": {"filled_shells": {"Cu 3d": {"electrons_per_atom": 9.0, "centre_eV": -2.31, "lower_mark_eV": -5.2, "upper_mark_eV": -0.9}, "In 5s": {"electrons_per_atom": 0.4, "centre_eV": -6.29, "lower_mark_eV": -6.9, "upper_mark_eV": -3.1}, "In 5p": {"electrons_per_atom": 0.5, "centre_eV": -4.71, "lower_mark_eV": -6.1, "upper_mark_eV": -2.3}, "F 2p": {"electrons_per_atom": 5.6, "centre_eV": -3.48, "lower_mark_eV": -5.6, "upper_mark_eV": -1.6}}, "states_at_the_fermi_level_per_eV_per_atom": 0.42, "mean_states_per_eV_per_atom_in_ranges_from_the_fermi_level": {"−1.5 to 0 eV": 0.75, "−0.3 to 0 eV": 0.3, "0 to 0.3 eV": 0.3, "0 to 1.5 eV": 0.17}, "shares_at_the_fermi_level_percent": {"F 2p": 50, "Cu 3d": 46, "the rest": 3}, "states_at_the_fermi_level_per_eV_per_atom_of_its_element": {"Cu 3d": 1.06, "In 5s": 0.016, "In 5p": 0.016, "F 2p": 0.29}}, "structure": {"cell": {"a": 5.256, "c": 9.776}, "sites": [["Cu", "4d", 0, 0.5, 0.25], ["In", "2a", 0, 0, 0], ["F", "16k", 0.1618, 0.3088, 0.8785]], "relaxed_in": "r²SCAN", "starting_structure": "a calculated one from the Alexandria database"}, "ground_state": {"method": "r²SCAN", "program": "our DFT code", "energy_above_hull_meV_per_atom": 93, "magnetic_order": "ferromagnetic"}, "notes_on_the_results": {"notes": ["Within 1.5 eV of the Fermi level the density of states, per eV and atom and averaged over about 0.1 eV, is highest (2.07) at −1.20 eV. It stays above half of that from −1.63 to −0.98 eV, which reaches beyond those 1.5 eV. Unaveraged, it is under 0.002, as in a gap or a very light band, from about +0.33 to +1.13 eV.", "The remaining notes are on the crystal's structure and ground state.", "The ground state's Fermi level lies about 0.3 eV above a gap of about 0.3 eV, with 1 electron between them for every 11 atoms, and about 0.3 eV below a gap of about 0.8 eV, with 1 hole between them for every 11 atoms."]}, "run_times": {"this_property": ["Our DFT code, r²SCAN single point with density of states (11 atoms, 8×8×8 k-mesh, 14×14×14 k-mesh for the density of states, spin-polarised): 51 s on 16 vCPUs (AMD EPYC)."]}}